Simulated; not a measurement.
{"formula": "PtSi3P2", "space_group": "P1", "property": "point defect", "of": {"defect": "O on P's site", "site": ["P", "1a", 0.9427, 0.5554, 0.6046]}, "method": {"name": "r²SCAN supercell at one k-point, searched from several starting structures in PBEsol, corrected for its size, and set against HSE06's band edges", "program": "VASP 6.6.1, with our DFT code for the band edges and the permittivity, and pydefect 0.10.1 for the correction"}, "notes": ["O₂ is taken as no richer than at 1000 K and 1 bar, and all else is at 0 K."], "caution": "Some of these results are doubtful; see the notes after them.", "values": {"host_band_gap_eV": 1.02, "stable_charges": [1, 0, -1], "transition_levels": [{"charges": "+1/0", "above_valence_band_eV": 0.58, "below_conduction_band_eV": 0.44}, {"charges": "0/-1", "above_valence_band_eV": 0.93, "below_conduction_band_eV": 0.09}], "formation_energy_with_fermi_level_at_valence_band_top_eV": {"+1": 1.94, "0": 2.52, "-1": 3.45, "-2": 4.93}, "formation_energy_with_fermi_level_in_mid_gap_eV": 2.45, "growth_for_these_energies": {"favours_the_defect": "most", "chemical_potentials_from_elements_at_0_K_eV": {"O": -4.53, "P": -0.69}, "in_equilibrium_with": ["elemental Si", "solid SiO₂ from the Materials Project", "solid PtSi from the Materials Project"]}, "unpaired_electrons": {"+1": 0, "0": 1, "-1": 0}, "capture_of_a_carrier": {"charge_before": 0, "captures": "hole", "zero_phonon_line_eV": 0.58, "relaxation_energy_eV": 0.21, "mean_phonon_energy_meV": 28, "huang_rhys_factor": 7.4, "classical_barrier_to_nonradiative_capture_eV": 0.16, "emission_peak_if_radiative_eV": 0.37, "emission_width_at_300_K_eV": 0.26}}, "structure": {"cell": {"a": 4.868, "b": 5.502, "c": 8.104, "alpha": 91.51, "beta": 93.48, "gamma": 108.03}, "sites": [["Pt", "1a", 0, 0, 0], ["Pt", "1a", 0.1471, 0.283, 0.442], ["Si", "1a", 0.2045, 0.7375, 0.8379], ["Si", "1a", 0.3245, 0.0389, 0.2457], ["Si", "1a", 0.5012, 0.3092, 0.6743], ["Si", "1a", 0.7083, 0.6155, 0.1107], ["Si", "1a", 0.8134, 0.2471, 0.1961], ["Si", "1a", 0.8156, 0.8932, 0.5152], ["P", "1a", 0.339, 0.403, 0.9203], ["P", "1a", 0.4431, 0.682, 0.3273], ["P", "1a", 0.6423, 0.9778, 0.7593], ["P", "1a", 0.9427, 0.5554, 0.6046]], "relaxed_in": "r²SCAN", "starting_structure": "a calculated one from the Materials Project"}, "ground_state": {"method": "r²SCAN", "program": "our DFT code", "energy_above_hull_meV_per_atom": 0, "magnetic_order": "none"}, "notes_on_the_results": {"notes": ["Charges from +1 to −3 were calculated, in a supercell of 48 atoms whose images lie 9.7 Å apart. There, at one mean-value k-point, away from Γ, VASP relaxed 21 defect structures with PBEsol, and then, with r²SCAN, the best at each charge that the defect held. A relaxation stops, often at its first step in the second functional, once it is predicted to gain under 4 meV more in the first or 8 meV in the second, and that gain is counted. One that runs out of steps may have up to 50 meV left. The size correction (after Kumagai and Oba) uses a static permittivity of 17.3 to 18.7 by axis. Of three sites it is on the one that is lowest at a charge of +1, by 0.05 and 0.72 eV in PBEsol. Its other charges were started only there, and on another site its levels may differ. Of the four sites that P has, only three were calculated.", "Aligned by the mean electrostatic potential, HSE06's valence-band top lies 0.24 eV below r²SCAN's, and its conduction-band bottom 0.07 eV above r²SCAN's, whose gap is 0.72 eV with the supercell's settings. These values leave out spin–orbit coupling, which narrows the ground state's gap by 0.02 eV. Unless it is said below, a deep level stays put while those edges move, so its depth changes by that edge's shift.", "At a charge of +1, it has 3 Si at 1.87 to 1.91 Å, where P had 3 Si at 2.24 to 2.27 Å and 1 Pt at 2.44 Å (of which 1 Pt is now 3.19 Å away), and lies 0.6 Å off the site. At a charge of 0, with one unpaired electron and 40% of the atoms' spin on one Si, it has 2 Si at 1.70 Å, where P had 3 Si at 2.24 to 2.27 Å and 1 Pt at 2.44 Å (of which 1 Pt is now 3.06 Å away and 1 Si is now 2.87 Å away), and lies 0.8 Å off the site. At a charge of −1, it has 2 Si at 1.67 to 1.69 Å, where P had 3 Si at 2.24 to 2.27 Å and 1 Pt at 2.44 Å (of which 1 Pt is now 3.09 Å away and 1 Si is now 2.92 Å away), and lies 1.0 Å off the site.", "At a charge of 0 the defect can capture a hole from the valence-band top, which frees 0.58 eV. The atoms then move, by 4.2 amu^½ Å in mass-weighted distance, and give 0.21 eV to phonons, so the emission peaks at 0.37 eV. By the forces that set off that motion, the phonons' mean energy is 28 meV, and so the Huang–Rhys factor is 7.4. That makes the band 0.18 eV wide at half its height in the cold, and 0.26 eV at 300 K. The two states' parabolas cross 0.16 eV up, which is the classical barrier to capture without light. Any error in HSE06's gap passes into these energies. Stiff modes rule the phonons' mean energy, so the Huang–Rhys factor is a lower bound. In our tests in GaN, this method's emission peaks were 0.15 to 0.9 eV too low.", "With the Fermi level at the valence-band top, the formation energy is 6.70 eV at a charge of −3. By these runs that charge is never stable, and in a larger cell the defect may not keep it.", "At a charge of −2, where it isn't stable, the last carriers may be the band's own, which only so small a cell holds near the defect. The level (0/−1) lies so near the conduction-band bottom that the charge −1 may not be stable. Only the nearest neighbours are listed, so longer bonds may be left out.", "The remaining notes are on the crystal's structure and ground state.", "At its size, the gap in r²SCAN is typically 20 to 40% too narrow, by our tests, and can be under half the real one."], "on_the_method": {"known_error": "Twenty donors' levels were 0.15 eV from measured ones on average, but the seven deeper than 0.1 eV were 0.4 off and the worst 1.4; formation energies were 0.5 eV off for Schottky and Frenkel pairs, nearly all in halides, and a like calculation of neutral oxygen vacancies was 0.8 eV off."}}, "run_times": {"this_property": ["Our DFT code, r²SCAN single point (12 atoms, 48 k-points): 16 s on 4 vCPUs (AMD EPYC).", "Our DFT code, HSE06 single point with band energies (12 atoms, 80 k-points, bands at 7 k-points): 3.8 min on 16 vCPUs (AMD EPYC).", "Our DFT code, r²SCAN single point with band energies (12 atoms, 96 k-points, bands at 4 k-points): 19 s on 4 vCPUs (AMD EPYC).", "Our DFT code, r²SCAN DFPT Γ-point phonons, permittivity and Born charges with their ground state (12 atoms, 120 k-points, further k-points of its own for the field's response): 2.0 min on 16 vCPUs (AMD EPYC).", "pydefect, finite-size charge corrections, 24 runs: 1 to 3 s each on 4 vCPUs (AMD EPYC), summing to 46 s.", "Its runs, timed or not, include those on the perfect crystal, and any on an element, but not those behind its hull of competing phases."]}}